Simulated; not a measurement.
{"formula": "YCuO3", "space_group": "Pbcm", "property": "refractive index and optical absorption", "method": {"name": "r²SCAN by independent particles, moved to HSE06's gap, without excitons, local fields, phonons or spin–orbit coupling", "program": "dft", "known_error": "In our test on pyrite, in which so large a shift was set by d levels, this method put the edge of absorption over 1 eV too high."}, "notes": ["The onsets share the error of HSE06's gap. In our one test on a compound with trivalent Cu, Ag or Au, the mixed-valent AgO, HSE06's gap was a few tenths of an eV narrower than the measured one, though it often overstates other metals' gaps between d levels.", "Coordinates of k are in the reciprocal axes of the conventional cell.", "The remaining notes are on the crystal's structure and ground state.", "In our tests on oxides and fluorides of Cu or Ag that is beyond divalent, the gap in r²SCAN was typically 45 to 65% narrower than HSE06's, which may itself be too wide."], "caution": "Some of these results are doubtful; see the notes after them.", "structure": {"cell": {"a": 3.749, "b": 12.205, "c": 5.274}, "sites": [["Y", "4d", 0.2439, 0.0823, 0.25], ["Cu", "4d", 0.4154, 0.8266, 0.25], ["O", "4c", 0.3446, 0.25, 0], ["O", "8e", 0.2454, 0.5815, 0.5113]], "relaxed_in": "r²SCAN", "starting_structure": "a calculated one from the Alexandria database"}, "values": {"refractive_index_at_long_wavelengths": 2.37, "electronic_permittivity": 5.62, "refractive_index_at_589_nm": 2.61, "refractive_index_at_589_nm_by_polarisation": {"along a": 2.3, "along b": 2.56, "along c": 2.92}, "birefringence_at_long_wavelengths": 0.445, "birefringence_at_589_nm": 0.617, "abbe_number": null, "onset_of_direct_absorption_at_1_per_μm_eV": 2.86, "onset_above_band_gap_eV": 0.33, "onset_of_direct_absorption_at_10_per_μm_eV": 3.01, "direct_absorption_at_589_nm_per_μm": 0, "efficiency_of_an_ideal_solar_cell_0.5_μm_thick_by_direct_absorption_percent": 5.3}, "ground_state": {"method": "r²SCAN", "program": "dft", "energy_above_hull_meV_per_atom": 8, "magnetic_order": "none"}, "notes_on_the_results": {"notes": ["The shift to HSE06's gap, of 1.31 eV, is probably set by d or f levels. It would then be false for the other transitions, and this spectrum far from the real one.", "Every transition is moved up by 1.31 eV, which makes the least direct gap 2.86 eV, as in HSE06. The band gap in HSE06 is 2.53 eV, and without phonons nothing is absorbed between the two.", "The transition across r²SCAN's least direct gap, at a point near k = (0, 0.21, 0.41), is weak: its Kane energy 2|p|²/m is 0.06 eV, as a mean over polarisations (0.00 along a, 0.02 along b and 0.15 along c). The first transition at that point whose mean Kane energy is 1 eV or more lies 2.45 eV higher.", "The polarisations' onsets lie close together: their spread, from where one reaches 1 per μm to where all do, is 0.04 eV.", "Up to 10 eV, the mean ε₂, smoothed, has peaks of 9.8 at 3.4 eV, 4.3 at 5.2 eV and 2.1 at 6.1 eV.", "The mean index rises by 0.2775 from 656 to 486 nm, for an Abbe number of 5.8, which doesn't count, since the crystal absorbs at or near those wavelengths.", "Sunlight (AM1.5G) offers 5.8 mA/cm² above the band gap of 2.53 eV, of which a film 500 nm thick on a mirror, with no reflection at its front, absorbs 2.6. With only the radiative loss of a perfect absorber with that gap, a film's efficiency would be 5.3%. That counts only direct absorption. With so indirect a gap a real film also absorbs with a phonon's help, as silicon does, and could be far more efficient.", "If this gap lies between the filled and the empty d levels of Cu, HSE06 may overstate it, since in pyrite it sets such levels over 1 eV farther apart than GW does (Zhang and Jiang, 2021, Front. Chem. 9, 747972). The onsets would then be too high, and the index too low.", "In hindsight, the test on AgO probably shows no error of HSE06's.", "The remaining notes are on the crystal's structure and ground state.", "Only estimates put some other structures of this formula higher, so one may still be lower. They rest partly on a stored DFT result in the DFT code's r²SCAN+rVV10, shifted by a fit to the scale of the DFT code's r²SCAN, and partly on structures that a learned potential relaxed, and DFT didn't."]}, "run_times": {"this_property": ["HSE06 single point with band energies (20 atoms, 72 k-points, bands at 5 k-points): 2.2 min on 16 vCPUs (AMD EPYC).", "r²SCAN single point with independent-particle optics, 2 runs (20 atoms, 72 k-points): 19 s (1 k-point for the optics, 48 empty bands) and 3.0 min (75 empty bands) on 4 vCPUs (AMD EPYC).", "Together these used 49 vCPU-minutes."]}}